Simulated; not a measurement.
{"formula": "CsRbMgF4", "space_group": "I4mm", "property": "relaxed structure and formation energy", "method": {"name": "r²SCAN", "program": "dft", "known_error": "On oxides and halides in our tests, it missed measured formation enthalpies by 0.07 eV per atom and volumes by 1% on average. Its competing phases and elements may have used any of our builds. Put on one zero, their energies agreed within 0.13 meV per atom in nine of ten, but about one magnetic run in fifty ended in another state."}, "notes": ["A learned potential took the relaxation's first steps, and DFT finished it. No distortion of lower symmetry was looked for, except any that an order of spins or orbitals brings, so the crystal may be unstable against one.", "The hull is built from a list of measured and predicted phases of these elements, in the same method. Most of those were relaxed by a learned potential and then loosely by DFT, which in a few left the potential's cell as it was.", "A label such as F1 counts that element's sites, in the structure's order.", "The formation energy is relative to bcc Cs, bcc Rb, hcp Mg and F₂ molecules.", "Our list of phases has no other structure of this formula, so none was compared.", "The gap of a halide in r²SCAN is typically 25 to 35% too narrow, by our tests."], "structure": {"cell": {"a": 4.117, "c": 14.399}, "sites": [["Cs", "2a", 0, 0, 0], ["Rb", "2a", 0, 0, 0.2964], ["Mg", "2a", 0, 0, 0.656], ["F", "2a", 0, 0, 0.5184], ["F", "2a", 0, 0, 0.7933], ["F", "4b", 0, 0.5, 0.1576]], "relaxed_in": "r²SCAN", "before_relaxation": {"source": "a calculated one from the Alexandria database", "space_group": "I4mm", "cell": {"a": 4.186, "c": 14.599}, "sites": [["Cs", "2a", 0, 0, 0], ["Rb", "2a", 0, 0, 0.2946], ["Mg", "2a", 0, 0, 0.6561], ["F", "2a", 0, 0, 0.5176], ["F", "2a", 0, 0, 0.7933], ["F", "4b", 0, 0.5, 0.1565]]}}, "values": {"formation_energy_eV_per_atom": -3.346, "energy_above_hull_meV_per_atom": 9, "cohesive_energy_eV_per_atom": 4.3, "band_gap_eV": 7.06, "gap_is_direct": false, "least_direct_gap_eV": 7.28, "density_g_per_cm3": 4.34, "volume_Å3_per_atom": 17.43, "magnetic_order": "none", "dimensions_of_bonding": 3, "is_polar": true, "nearest_neighbours_Å": {"Mg–F": 1.98, "Rb–F": 2.87, "Cs–F": 2.92}, "neighbours": {"Cs": "9 F (4 at 2.92, 1 at 2.98 and 4 at 3.06 Å)", "Rb": "9 F (4 at 2.87, 4 at 2.91 and 1 at 3.20 Å)", "Mg": "6 F (2 at 1.98 and 4 at 2.06 Å) [MgF₆ octahedron]", "F1": "1 Mg at 1.98 Å, 4 Cs at 2.92 Å and 1 Rb at 3.20 Å", "F2": "1 Mg at 1.98 Å, 4 Rb at 2.91 Å and 1 Cs at 2.98 Å", "F3": "2 Mg at 2.06 Å (179° apart), 2 Rb at 2.87 Å and 2 Cs at 3.06 Å"}, "shortest_distances_of_other_pairs_Å": {"Rb–Mg": 3.54, "Cs–Mg": 3.68}, "lowest_mixture_of_other_formulas": [{"formula": "Rb2MgF4", "space_group": "I4/mmm", "share_of_atoms": 0.5, "formation_energy_eV_per_atom": -3.368, "structure_is_from": "the Materials Project"}, {"formula": "Cs7Mg4F15", "space_group": "P2_1/c", "share_of_atoms": 0.464, "formation_energy_eV_per_atom": -3.38, "structure_is_by_analogy": true}, {"formula": "CsF", "space_group": "Fm-3m", "share_of_atoms": 0.036, "formation_energy_eV_per_atom": -2.856, "structure_is_from": "the Materials Project"}], "energy_above_that_mixture_meV_per_atom": 9}, "notes_on_the_results": {"notes": ["Through its 6 F, Mg shares corners with 4 Mg (Mg–F–Mg 179°). That count leaves out Cs and Rb.", "No moments survive from a start with parallel spins.", "The band gap is indirect, from the zone-boundary point k = (0.5, 0.5, 0) to Γ. The least direct gap lies at Γ. Here k is in the reciprocal axes of the conventional cell."]}, "run_times": {"relaxation_and_ground_state": ["The learned potential PET-MAD, first guess at the structure, which DFT may not use (7 atoms): 9 s on 4 vCPUs (Intel Xeon).", "r²SCAN single point, 2 runs (7 atoms): 11 s (72 k-points, spin-polarised) and 13 s (400 k-points) on 4 vCPUs (Intel Xeon).", "r²SCAN relaxation (7 atoms, 72 k-points, 4 steps): 9 s on 4 vCPUs (Intel Xeon).", "r²SCAN single point with band energies, 2 runs (7 atoms, 72 k-points): 10 s (bands at 7 k-points) and 13 s (bands at 54 k-points) on 4 vCPUs (Intel Xeon).", "Together these used 4.3 vCPU-minutes."]}}